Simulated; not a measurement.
{"formula": "La4Mg5Sn6", "space_group": "Cmc2_1", "property": "Bader charges", "method": {"name": "r²SCAN, with Bader's analysis of the density", "program": "our DFT code", "known_error": "In our tests on over 100 crystals, our DFT code's and VASP's mean charges of an element differed by 0.01 e in the median, and by about 0.3 e at most, in perchlorates, where our DFT code's match a calculation with all the electrons."}, "notes": ["Sites are numbered by element in the order of the structure's list, and are given only where an element's atoms differ by 0.05 e or more.", "A Bader charge is not an oxidation state: in a salt it's usually smaller, and in an alloy it also counts how the atoms share the space.", "Our own script averages the atoms' charges, and gives any maximum of the density on a bond between two like atoms of a non-metal or metalloid to those atoms.", "Electrons between the atoms, as in an electride, count as an atom's unless the density has a maximum there.", "The values leave out spin–orbit coupling."], "caution": "The crystal's structure or ground state is in some doubt; see the notes after the results.", "structure": {"cell": {"a": 4.782, "b": 21.199, "c": 17.085}, "sites": [["La", "4a", 0, 0.0152, 0], ["La", "4a", 0, 0.033, 0.2626], ["La", "4a", 0, 0.1665, 0.8017], ["La", "4a", 0, 0.1758, 0.4434], ["Mg", "4a", 0, 0.1541, 0.1244], ["Mg", "4a", 0, 0.3025, 0.1207], ["Mg", "4a", 0, 0.3422, 0.7661], ["Mg", "4a", 0, 0.3501, 0.482], ["Mg", "4a", 0, 0.4392, 0.1758], ["Sn", "4a", 0, 0.1123, 0.6186], ["Sn", "4a", 0, 0.224, 0.9809], ["Sn", "4a", 0, 0.2301, 0.2647], ["Sn", "4a", 0, 0.43, 0.627], ["Sn", "4a", 0, 0.4302, 0.9026], ["Sn", "4a", 0, 0.4408, 0.3513]], "relaxed_in": "r²SCAN", "starting_structure": "a calculated one from the Alexandria database"}, "values": {"mean_charges_e": {"La": 1.44, "Mg": 1.46, "Sn": -2.17}, "charges_of_unlike_sites_e": {"La1": 1.46, "La2": 1.35, "La3": 1.48, "La4": 1.46, "Sn1": -2.39, "Sn2": -2.43, "Sn3": -2.43, "Sn4": -2.51, "Sn5": -1.5, "Sn6": -1.76}, "mean_basin_volumes_Å3": {"La": 25.8, "Mg": 8.3, "Sn": 48.1}}, "ground_state": {"method": "r²SCAN", "program": "our DFT code", "energy_above_hull_meV_per_atom": 0, "magnetic_order": "none"}, "notes_on_the_results": {"notes": ["The remaining notes are on the crystal's structure and ground state.", "The ground state's bands, in r²SCAN, touch or overlap only slightly, and that functional can close a real gap."]}, "run_times": {"this_property": ["Our DFT code, r²SCAN single point with Bader charges (30 atoms, 144 k-points): 2.4 min on 16 vCPUs (Intel Xeon)."]}}